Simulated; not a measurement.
{"formula": "NbPd4Cu5", "space_group": "P-1", "property": "relaxed structure and formation energy", "method": {"name": "r²SCAN", "program": "dft", "known_error": "On alloys and other crystals with few anions or none in our tests, it missed measured formation enthalpies by 0.05 eV per atom and volumes by 1.5% on average. Its competing phases and elements may have used any of our builds. Put on one zero, their energies agreed within 0.13 meV per atom in nine of ten, but about one magnetic run in fifty ended in another state."}, "notes": ["A learned potential took the relaxation's first steps, and DFT finished it. No distortion of lower symmetry was looked for, except any that an order of spins or orbitals brings, so the crystal may be unstable against one.", "The hull is built from a list of measured and predicted phases of these elements, in the same method. Most of those were relaxed by a learned potential and then loosely by DFT, which in a few left the potential's cell as it was.", "In our tests the cohesive energies of 22 transition metals missed by 0.4 eV per atom on average, and a compound carries its elements' errors in proportion.", "The states at the Fermi level are averaged over about 0.1 eV.", "A label such as Pd1 counts that element's sites, in the structure's order.", "The formation energy is relative to bcc Nb, fcc Pd (ferromagnetic in r²SCAN, unlike the real metal; the moments lower that metal by about 10 meV per Pd atom) and fcc Cu.", "Our list of phases has no other structure of this formula, so none was compared."], "structure": {"cell": {"a": 4.574, "b": 5.323, "c": 6.058, "alpha": 76.84, "beta": 74.34, "gamma": 75.47}, "sites": [["Nb", "1a", 0, 0, 0], ["Pd", "2i", 0.188, 0.2995, 0.6087], ["Pd", "2i", 0.3844, 0.1043, 0.2057], ["Cu", "1c", 0, 0.5, 0], ["Cu", "2i", 0.2115, 0.788, 0.5973], ["Cu", "2i", 0.4139, 0.5939, 0.1918]], "relaxed_in": "r²SCAN", "before_relaxation": {"source": "a calculated one from the Alexandria database", "space_group": "P-1", "cell": {"a": 4.637, "b": 5.387, "c": 6.122, "alpha": 76.92, "beta": 74.45, "gamma": 75.27}, "sites": [["Nb", "1a", 0, 0, 0], ["Pd", "2i", 0.189, 0.2998, 0.6082], ["Pd", "2i", 0.3857, 0.1042, 0.205], ["Cu", "1c", 0, 0.5, 0], ["Cu", "2i", 0.2102, 0.7898, 0.5977], ["Cu", "2i", 0.4119, 0.5947, 0.1925]]}}, "values": {"formation_energy_eV_per_atom": -0.148, "energy_above_hull_meV_per_atom": 69, "cohesive_energy_eV_per_atom": 4.38, "band_gap_eV": 0.0, "states_at_fermi_level_per_eV_per_atom": 0.46, "unenhanced_sommerfeld_coefficient_mJ_per_K2_per_mol_of_atoms": 1.09, "density_g_per_cm3": 10.25, "volume_Å3_per_atom": 13.54, "magnetic_order": "none", "dimensions_of_bonding": 3, "is_polar": false, "nearest_neighbours_Å": {"Cu–Cu": 2.59, "Nb–Pd": 2.6, "Pd–Cu": 2.61}, "neighbours": {"Nb": "6 Pd (2 at 2.60, 2 at 2.63 and 2 at 2.72 Å) and 6 Cu (2 at 2.66 and 4 at 2.76 Å) [cuboctahedron]", "Pd1": "1 Nb at 2.60 Å, 8 Cu at 2.61 to 2.74 Å and 3 Pd (2 at 2.71 and 1 at 2.77 Å) [cuboctahedron]", "Pd2": "7 Cu at 2.62 to 2.71 Å, 2 Nb at 2.63 and 2.72 Å and 3 Pd (1 at 2.71, 1 at 2.77 and 1 at 2.79 Å) [cuboctahedron]", "Cu1": "6 Cu (2 at 2.59, 2 at 2.65 and 2 at 2.67 Å), 2 Nb at 2.66 Å and 4 Pd (2 at 2.66 and 2 at 2.69 Å) [cuboctahedron]", "Cu2": "7 Pd at 2.61 to 2.71 Å, 4 Cu at 2.64 to 2.84 Å and 1 Nb at 2.76 Å [cuboctahedron]", "Cu3": "5 Cu at 2.59 to 2.72 Å, 6 Pd at 2.62 to 2.74 Å and 1 Nb at 2.76 Å [cuboctahedron]"}, "lowest_mixture_of_other_formulas": [{"formula": "PdCu3", "space_group": "P4/mmm", "share_of_atoms": 0.4, "formation_energy_eV_per_atom": -0.102, "structure_is_from": "the Materials Project"}, {"formula": "NbPd3", "space_group": "Pmmn", "share_of_atoms": 0.4, "formation_energy_eV_per_atom": -0.442, "structure_is_from": "the Materials Project"}, {"formula": "Cu", "share_of_atoms": 0.2}], "energy_above_that_mixture_meV_per_atom": 69}, "notes_on_the_results": {"notes": ["No lower state came from starting with parallel or opposed spins."]}, "run_times": {"relaxation_and_ground_state": ["The learned potential PET-MAD, first guess at the structure, which DFT may not use (10 atoms): 17 s on 4 vCPUs (AMD EPYC).", "r²SCAN single point (10 atoms, 80 k-points, spin-polarised): 44 s on 4 vCPUs (Intel Xeon).", "r²SCAN single point, 12 runs: from 7 s (10 atoms, 288 k-points, light settings) to 32 s (20 atoms, 144 k-points, spin-polarised, light settings) on 16 vCPUs, summing to 3.1 min.", "r²SCAN relaxation, 2 runs (10 atoms): 14 s (288 k-points, 6 steps) and 72 s (672 k-points, 4 steps) on 16 vCPUs.", "r²SCAN single point with band energies (10 atoms, 360 k-points, bands at 804 k-points): 49 s on 16 vCPUs (Intel Xeon).", "Together these used 89 vCPU-minutes."]}}